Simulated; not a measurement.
{"property": "capture of carriers at a defect's level", "host": "monoclinic HfO₂", "formula": "HfO2", "space_group": "P2_1/c", "defect": "In on a site of Hf next to an interstitial F", "symbol": "In_Hf–F_i", "level": "(-1/-2)", "method": "Every value is calculated by DFT, and not measured, in our plane-wave PAW DFT code. Each is under its method's name: the screened hybrid HSE06; DD-r²SCAN, which is r²SCAN with a share of 1/ε∞ = 0.22 of unscreened exact exchange; the middle-range hybrid HISS; or plain r²SCAN, whose gap is too narrow. The cell has 144 sites, on r²SCAN's lattice, with one mean-value k-point and smooth cutoffs centred on 510 eV (HSE06 and HISS) and 570 eV (DD-r²SCAN and r²SCAN). Each charge's start came from a search of many sites, shapes and spins in r²SCAN and HSE06, on an earlier build. HSE06 relaxed those starts. To find two states that a downhill path joins, one charge's structure is then given the other charge and relaxed. Each method relaxed both states at those spins, and followed each along the line through the minima, with closed shells kept unpolarised. Lower electronic states were searched for at both minima's structures, and not at the other points. The points take a looser SCF tolerance than the default, which moved a test's energy by under 0.2 meV. Where the carrier leaves its orbital on the defect, the difference of the two curves is extended as a straight line. Levels have Kumagai and Oba's correction (Phys. Rev. B 89, 195205), and count from that method's own band edges. The ions beyond the cell are added, as a second vibration that a point charge displaces, to the relaxation energies, Huang–Rhys factors, light, barriers and cross-sections. Cross-sections follow Alkauskas, Yan and Van de Walle (Phys. Rev. B 90, 075202), on each method's anharmonic curves. All take HSE06's electron–phonon coupling with the bands within 26 meV of the edge, uncorrected for the cell's charge, and a point charge's Sommerfeld factor at HSE06's harmonic mean mass. That analysis is by our own code. There is no spin–orbit coupling, dispersion term, vibrational entropy or narrowing of the gap by vibrations.", "lab_check": {"result": "This kind missed most of the marks that were set before it was compared with measurements. Only its levels passed. The figures are HSE06's, mostly for Si, Ge and GaN, and no gate oxide or silicon nitride was checked.", "levels": "Passed in HSE06 and DD-r²SCAN, and missed in the other two. 55 of 57 were found, and missed by 0.13 eV on average (10% of the gap), and by up to 0.67. DD-r²SCAN's missed by 0.13, HISS's by 0.18 and r²SCAN's by 0.28. Differences within a host missed by 0.14 eV, which is 90% of their mean size, though those over 0.2 eV had the right sign in 93% of pairs. The only three in oxides (Ga₂O₃ and ZnO) were all about 0.4 eV too shallow (34 to 71% of their depth). HSE06's gaps of GaN and AlN are 8% too narrow, and the other hybrids' 5 to 16% too wide. Oxides' gaps may be further off.", "relaxation_energies": "Missed. 20 were too large by 0.17 eV on average (53% of the measured mean), as an offset and not a factor, and the other hybrids' were larger still. In GaN about 0.07 eV of that comes from how the measured ones are defined. Changes within a host were good to 28%, and those over 0.1 eV had the right sign in 96% of pairs. Ten phonon energies were 37% too low, largely as they leave out the ions beyond the cell.", "light": "Missed. All 16 energies were too low, by 0.45 eV on average (17%; DD-r²SCAN's missed by 12% and HISS's by 11%) and by up to 1.3 in ZnO, though changes over 0.2 eV within a host all had the right sign. Ten widths in GaN were within 11% on average, but their order was unreliable.", "cross_sections": "Missed badly. 30 of 44 got a value. The 16 that release under three times their relaxation energy were off by a median factor of 10, and by up to 10⁵. The other 14 were off by a median factor of about 6,000, and by up to 10¹⁰ or more, nearly all too low, as were all 7 at attractive centres.", "barriers": "Missed. The cross-sections' own had a value for only 11, which missed by 0.02 eV on average, or as much as their size. Of the 16 classical barriers on the curves, 8 were under 0.1 eV, and the rest were 0.12 to 2.3 eV. So a high barrier or a small cross-section here doesn't show that the real capture is slow."}, "known_error": "A random sample, of 69 levels of 25 defects, was repeated in HSE06 in a cell about twice as large, at one k-point. In gaps over 2 eV the levels moved by 0.3% of the gap on average, the relaxation energies by 1.5% of their mean and the barriers by 5% of theirs. In narrower gaps those were 1.3%, 7% and 27%, the last mostly in a few cases. Cross-sections typically moved under twofold, but at worst by over 10⁵ (in Ge). By the later, fuller set of those repeats, about one in nine distances between the minima, and one in seven Huang–Rhys factors, moved by 10% or more. Searching 26 crossings in all coordinates changed their barriers by about 20% of their mean, and lowered 5 by over 0.1 eV. In a small cell, VASP's HSE06 repeated 172 sums of the two relaxation energies to 0.3% of their mean in the wider gaps, and to 0.5% in the narrower. In one more it ended in another electronic state, and was 55% higher. A barrier that rests on an extended curve is rough. Searching 61 defects again, with three times the random moves, found a lower state at 7 of their 183 stable charges (4%).", "definitions": "Q is the mass-weighted distance along the straight line from the higher charge's minimum (x = 0) to the lower's (x = 1). A charge's relaxation energy is its energy at the other's structure above its own minimum. Its phonon energy is from the cell's curvature along Q about that minimum, and its Huang–Rhys factor counts the phonons in its relaxation. A barrier on the curves is the least classical energy at which the two states meet, with the carrier at its band's edge. Tunnelling or a crossing off the line can make a real activation energy far lower, and a repulsive centre's field adds to it. Marcus's is (released − λ)²/4λ, for the mean relaxation energy λ, where the two are within twofold. A capture is inverted if it releases more than the final charge's relaxation energy. Light's energies are vertical ones, between the level and that band's edge. They're given where they lie in the gap and both charges keep the carrier on the defect, and don't show that it glows. A width is at half height, for a Gaussian. It takes one vibration along the line for all those in the cell, and so is narrower than they would give wherever soft and stiff ones both take part. A cross-section is for direct capture by many phonons alone, into one final structure, and is the coefficient over √(3kT/m), with the density-of-states mass. It leaves out capture through excited or hydrogen-like states, other vibrations, Auger capture and light, so a real one can be far larger. The carrier is taken to be in its band, though many oxides trap holes by themselves. A host's atom between the sites, with an empty site beside it, has sometimes just swung aside by about 1 Å, with its bonds whole. A small v is a vacancy.", "notes_with_values_in_HSE06_unless_they_name_another_method": ["In this host HSE06 traps a hole with no defect, about 0.11 eV from its band's edge. So a defect binds one only by as much as its level is deeper than that.", "Some of these results are doubtful; see the notes after them."], "band_gap_eV": {"HSE06": 5.72, "DD-r²SCAN": 6.58, "HISS": 6.58, "r²SCAN": 4.59}, "level_above_valence_band_eV": {"HSE06": 1.53, "DD-r²SCAN": 2.03, "HISS": 2.08, "r²SCAN": 0.87}, "distance_between_the_minima_u½Å": {"HSE06": 3.4, "DD-r²SCAN": 3.51, "HISS": 3.58, "r²SCAN": 3.2}, "longest_move_of_an_atom_Å": {"HSE06": 0.21, "DD-r²SCAN": 0.19, "HISS": 0.19, "r²SCAN": 0.2}, "part_of_each_relaxation_energy_from_ions_beyond_the_cell_eV": 0.28, "states": [{"charge": -1, "net_spin_μB": 1, "structure_in_HSE06": "One In lies on a 7-fold site of Hf, with 7 O at 2.11 to 2.40 Å and 1 F at 2.59 Å. One F lies between the sites, with 6 O at 2.12 to 2.72 Å, 2 Hf at 2.17 to 2.32 Å and 1 In at 2.59 Å. Those two atoms are 2.59 Å apart.", "relaxation_is_a_rough_one_from_an_extended_curve_in": "r²SCAN", "relaxation_energy_eV": {"HSE06": 1.33, "DD-r²SCAN": 1.46, "HISS": 1.58, "r²SCAN": 1.22}, "phonon_energy_meV": {"HSE06": 29, "DD-r²SCAN": 29, "HISS": 30, "r²SCAN": 28}, "Huang_Rhys_factor": {"HSE06": 39.0, "DD-r²SCAN": 43.0, "HISS": 47.0, "r²SCAN": 37.0}}, {"charge": -2, "net_spin_μB": 0, "structure_in_HSE06": "One In lies on a 7-fold site of Hf, with 7 O at 2.12 to 2.49 Å and 1 F at 2.60 Å. One F lies between the sites, with 2 Hf at 2.14 to 2.20 Å, 7 O at 2.31 to 2.72 Å and 1 In at 2.60 Å. Those two atoms are 2.60 Å apart.", "relaxation_energy_eV": {"HSE06": 1.62, "DD-r²SCAN": 1.68, "HISS": 1.73, "r²SCAN": 1.48}, "phonon_energy_meV": {"HSE06": 32, "DD-r²SCAN": 31, "HISS": 31, "r²SCAN": 32}, "Huang_Rhys_factor": {"HSE06": 46.0, "DD-r²SCAN": 48.0, "HISS": 50.0, "r²SCAN": 41.0}}], "electron_capture": {"reaction": "In_Hf–F_i(-1) + e⁻ → In_Hf–F_i(-2)", "centre": "repulsive", "energy_released_eV": {"HSE06": 4.19, "DD-r²SCAN": 4.55, "HISS": 4.5, "r²SCAN": 3.71}, "Marcus's_barrier_eV": {"HSE06": 1.25, "DD-r²SCAN": 1.42, "HISS": 1.22, "r²SCAN": 1.04}, "emitted_light_eV": {"HSE06": 2.57, "DD-r²SCAN": 2.88, "HISS": 2.76, "r²SCAN": 2.23}, "its_width_at_0_K_eV": {"HSE06": 0.61, "DD-r²SCAN": 0.61, "HISS": 0.62, "r²SCAN": 0.6}, "absorbed_light_that_frees_the_carrier_eV": {"HSE06": 5.52, "DD-r²SCAN": 6.01, "HISS": 6.08}, "direct_multiphonon_cross_section_at_300_K_cm²": {"HSE06": "under 1e-24", "DD-r²SCAN": "under 1e-24", "HISS": "under 1e-24", "r²SCAN": "under 1e-24"}, "in_HSE06": {"coupling_eV_per_u½Å": 0.005, "coupling_taken_at": "In_Hf–F_i(-2)", "Sommerfeld_factor_at_300_K": 0.009}}, "hole_capture": {"reaction": "In_Hf–F_i(-2) + h⁺ → In_Hf–F_i(-1)", "centre": "attractive", "energy_released_eV": {"HSE06": 1.53, "DD-r²SCAN": 2.03, "HISS": 2.08, "r²SCAN": 0.87}, "barrier_rests_on_an_extended_curve_in": "HSE06, DD-r²SCAN, HISS and r²SCAN", "barrier_on_the_curves_eV": {"HSE06": 0.01, "DD-r²SCAN": 0.08, "HISS": 0.05, "r²SCAN": 0.03}, "Marcus's_barrier_eV": {"HSE06": 0.0, "DD-r²SCAN": 0.03, "HISS": 0.03, "r²SCAN": 0.04}, "emitted_light_eV": {"HSE06": 0.2, "DD-r²SCAN": 0.57, "HISS": 0.5}, "absorbed_light_that_frees_the_carrier_eV": {"HSE06": 3.15, "DD-r²SCAN": 3.7, "HISS": 3.81, "r²SCAN": 2.35}, "doubts_on_the_cross_section": "A value over 1.4e-14 cm² passes what s-wave scattering allows at 300 K, so it only shows that the capture is very fast.", "direct_multiphonon_cross_section_at_300_K_cm²": {"HSE06": 5e-13, "DD-r²SCAN": 9.5e-14, "HISS": 1.8e-13, "r²SCAN": 1.9e-13}, "its_range_among_the_hybrids_in_decades": 0.7, "in_HSE06": {"coupling_eV_per_u½Å": 0.022, "coupling_taken_at": "In_Hf–F_i(-1)", "Sommerfeld_factor_at_300_K": 30.0, "coefficient_at_300_K_cm³_per_s": 3.3e-06, "cross_section_cm²": {"150 K": 9.8e-13, "450 K": 3.3e-13}, "its_activation_energy_near_300_K_eV": -0.03}}, "agreement_between_methods": {"the_level_lies": {"in the gap's lower half": "HSE06, DD-r²SCAN, HISS and r²SCAN"}, "the_lower_barrier_on_the_curves_is": {"the hole's": "HSE06, DD-r²SCAN, HISS and r²SCAN"}, "the_electron's_capture_is": {"inverted": "HSE06, DD-r²SCAN, HISS and r²SCAN"}, "the_hole's_capture_is": {"inverted": "HSE06, DD-r²SCAN and HISS", "not inverted": "r²SCAN"}, "range_of_λ_among_the_hybrids_as_percent_of_its_mean": 12}, "atoms_in_HSE06": {"orbital_that_takes_the_carrier": "By Löwdin's projections at x = 0.5 and one k-point, which can make like atoms differ, it has 63% on O2 (mostly p), 16% on O12 (mostly p) and 7% on F1 (mostly p), and 4% on the half of the atoms that is furthest from the defect.", "bonds_and_near_distances_that_change_most_Å_from_-1_to_-2": ["O2–O12 2.24 → 2.45", "Hf2–F1 2.317 → 2.144", "Hf1–O2 2.170 → 2.016", "O13–Hf1 2.190 → 2.338", "O2–In1 2.254 → 2.155", "O8–In1 2.396 → 2.489", "Hf3–O11 2.226 → 2.314"], "columns": "atom | place at x = 0, in Å from the defect's middle | move to x = 1, in Å | moments at x = 0 and 1, in μB | Bader charges likewise", "nearest_atoms": ["F1 | 1.19 -0.25 -0.44 | 0.07 0.11 -0.16 | 0.09 0.00 | -0.77 -0.81", "In1 | -1.19 0.25 0.44 | 0.09 -0.07 0.00 | 0.01 0.00 | 2.06 2.05", "O1 | -0.11 1.92 -0.28 | -0.01 0.01 0.00 | 0.00 0.00 | -1.32 -1.32", "O2 | 0.27 -1.31 1.16 | 0.01 -0.01 -0.03 | 0.70 0.00 | -0.86 -1.32", "O3 | -1.83 -1.20 -1.02 | -0.01 -0.01 -0.01 | 0.00 0.00 | -1.38 -1.39", "Hf1 | 1.71 -2.34 -0.11 | -0.08 0.09 0.04 | 0.01 0.00 | 2.79 2.77", "O4 | -0.40 0.96 2.34 | 0.00 0.01 0.00 | 0.00 0.00 | -1.34 -1.35", "O5 | -2.81 1.42 1.43 | 0.02 -0.02 -0.01 | 0.00 0.00 | -1.40 -1.40", "O6 | -2.38 -1.32 1.65 | -0.01 0.00 0.01 | 0.00 0.00 | -1.38 -1.38", "Hf2 | 2.08 -0.17 -2.58 | 0.01 0.01 0.00 | 0.00 0.00 | 2.78 2.78", "O7 | 1.07 -1.90 -2.13 | -0.02 0.01 0.01 | 0.00 0.00 | -1.35 -1.35", "O8 | -2.41 1.38 -1.29 | 0.00 0.00 -0.02 | 0.00 0.00 | -1.40 -1.40", "O9 | 2.83 1.36 -1.24 | 0.04 0.04 -0.03 | 0.00 0.00 | -1.39 -1.39", "O10 | 3.36 -1.24 -1.03 | 0.01 0.00 0.01 | 0.00 0.00 | -1.40 -1.40", "O11 | 2.33 1.40 1.40 | 0.01 0.00 -0.02 | 0.00 0.00 | -1.41 -1.41", "Hf3 | 1.30 -0.13 2.66 | -0.07 -0.09 -0.03 | 0.00 0.00 | 2.77 2.76", "O12 | 0.04 -1.61 3.37 | -0.05 0.06 0.18 | 0.16 0.00 | -1.27 -1.34", "O13 | 2.79 -3.88 -1.22 | 0.01 -0.02 -0.01 | 0.00 0.00 | -1.40 -1.41"]}, "curves_in_HSE06": {"columns": "x | Q in u½Å | the cell's energy in eV above its own minimum, of In_Hf–F_i(-1) | of In_Hf–F_i(-2). Brackets mark a point that the curve leaves out, as one charge's electrons are changing their state there or before it, and a dash one that wasn't obtained.", "points": ["-1.42 | -4.83 | 2.611 | 7.542", "-1.06 | -3.59 | 1.409 | 5.518", "-0.70 | -2.38 | 0.608 | 3.805", "-0.35 | -1.18 | 0.147 | 2.405", "0.00 | 0.00 | 0.000 | 1.332", "0.25 | 0.85 | 0.073 | 0.754", "0.50 | 1.70 | 0.286 | 0.338", "0.75 | 2.55 | 0.624 | 0.085", "1.00 | 3.40 | 1.050 | 0.000", "1.32 | 4.49 | (1.366) | 0.145", "1.65 | 5.62 | – | 0.608", "1.98 | 6.74 | – | 1.411", "2.32 | 7.89 | – | 2.614"]}, "host_crystal": {"primitive_cell_Å": ["5.1136 0.0000 -0.0068", "0.0000 5.1816 0.0000", "-0.8647 0.0000 5.2237"], "supercell_matrix": [[-1, 2, -1], [1, 2, 1], [2, -1, -1]], "nearest_image_Å": 12.4, "means_over_directions_in_r²SCAN": {"optical_permittivity": 4.55, "static_permittivity": 17.6, "mean_longitudinal_optical_phonon_meV": 83}, "masses_of_one_band_and_valley_in_HSE06": {"electron": {"density_of_states": 1.6, "harmonic_mean": 1.3}, "hole": {"density_of_states": 3.1, "harmonic_mean": 2.7}}}, "notes_on_the_results": {"notes_with_values_in_HSE06_unless_they_name_another_method": ["This In_Hf–F_i(-1) lies 0.23 eV above the lowest that was found at that charge, and so is metastable. The level between the two charges' lowest states is at 1.76 eV from the valence band's edge.", "In_Hf–F_i(-1) is never the lowest charge (a negative U), by at least 0.09 eV: 0 and -2 are equal at 1.85 eV from the valence band's edge.", "In the search for starts this pair at -2 lay above its separated parts at every Fermi level, so there it isn't bound, and would last only while they can't move."]}, "run_times": ["HSE06 relaxation and search for lower electronic states in our DFT code, 4 runs (145 atoms): 40 to 46 s each on one H100.", "HSE06 in our DFT code: both charges' relaxations, the points of both curves, and the searches for lower electronic states (145 atoms): 218 s on one H100.", "HSE06 relaxation of the perfect supercell, and band edges in the primitive cell, in our DFT code (144 atoms): 19 s on one H200.", "HSE06 electron–phonon couplings with the band edges in our DFT code (145 atoms): 175 s on one H100.", "DD-r²SCAN in our DFT code: both charges' relaxations, the points of both curves, and the searches for lower electronic states (145 atoms): 384 s on one H100.", "DD-r²SCAN relaxation of the perfect supercell, and band edges in the primitive cell, in our DFT code (144 atoms): 26 s on one H200.", "HISS in our DFT code: both charges' relaxations, the points of both curves, and the searches for lower electronic states (145 atoms): 328 s on one H100.", "HISS relaxation of the perfect supercell, and band edges in the primitive cell, in our DFT code (144 atoms): 49 s on one H200.", "r²SCAN in our DFT code: both charges' relaxations, the points of both curves, and the searches for lower electronic states (145 atoms): 1,539 s on 32 vCPUs (AMD EPYC 9755).", "r²SCAN relaxation of the perfect supercell, and band edges in the primitive cell, in our DFT code (144 atoms): 21 s on 32 vCPUs (AMD EPYC)."]}